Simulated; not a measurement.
{"formula": "Rb3AlO3", "space_group": "C2/m", "property": "band gap under pressure", "method": {"name": "r²SCAN, from cells of slightly less and more volume with the shape and atoms relaxed, at 0 K", "program": "dft", "known_error": "In our tests of r²SCAN on nine mostly stiff crystals without moments, the gap's dE/d ln V was on average 1.0 eV from the measured one and its dE/dP 7 meV per GPa, though a soft crystal's error per GPa can be many times that."}, "notes": ["The remaining notes are on the crystal's structure and ground state.", "The gap in r²SCAN is typically 20 to 30% too narrow, by our tests."], "caution": "The crystal's structure or ground state is in some doubt; see the notes after the results.", "values": {"gap_slope_with_pressure_meV_per_GPa": 127, "gap_slope_with_log_volume_eV": -5.16, "least_direct_gap_slope_with_log_volume_eV": -5.16, "hydrostatic_bulk_modulus_GPa": 40.6}, "structure": {"cell": {"a": 7.27, "b": 11.414, "c": 6.773, "beta": 104.38}, "sites": [["Rb", "4g", 0, 0.1974, 0], ["Rb", "4h", 0, 0.268, 0.5], ["Rb", "4i", 0.3701, 0, 0.1528], ["Al", "4i", 0.1566, 0, 0.6457], ["O", "4i", 0.0979, 0, 0.3662], ["O", "8j", 0.226, 0.3735, 0.2387]], "relaxed_in": "r²SCAN", "starting_structure": "a calculated one from the Materials Project"}, "ground_state": {"method": "r²SCAN", "program": "dft", "energy_above_hull_meV_per_atom": 0, "band_gap_eV": 3.42, "magnetic_order": "none"}, "notes_on_the_results": {"notes": ["With 2% less and more volume (steps of 0.02 in ln V), and the shape and atoms relaxed, the pressure changes by +0.85 and −0.77 GPa, which is a bulk modulus of 40.6 GPa. Each 1% of volume changes a by 0.16%, b by 0.45% and c by 0.38%, and the angles too.", "The r²SCAN gap changes by +103 meV when squeezed and by −103 meV when stretched, so dE/d ln V is −5.16 eV and dE/dP is 126.9 meV per GPa.", "The gap stays direct, so the least direct gap has nearly the same slope.", "The remaining notes are on the crystal's structure and ground state.", "Learned potentials relaxed some other structures of this formula and put them higher, and DFT didn't calculate them, so one may still be lower."]}, "run_times": {"this_property": ["r²SCAN relaxation in a fixed cell, 9 runs (14 atoms, 150 k-points): from 11 s (2 steps) to 23 s (4 steps) on 16 vCPUs (AMD EPYC), summing to 2.5 min.", "r²SCAN single point with band energies, 3 runs (14 atoms, 32 k-points, bands at 56 k-points): 6 to 9 s each on 16 vCPUs (AMD EPYC), summing to 22 s.", "Together these used 46 vCPU-minutes."]}}